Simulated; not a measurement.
{"formula": "Zr3Mn8Zn", "space_group": "P3m1", "property": "relaxed structure and formation energy", "method": {"name": "r²SCAN", "program": "dft", "known_error": "On magnetic metals in our tests, it missed measured formation enthalpies by 0.08 eV per atom and volumes by 2% on average. Its competing phases and elements may have used any of our builds. Put on one zero, their energies agreed within 0.13 meV per atom in nine of ten, but about one magnetic run in fifty ended in another state."}, "notes": ["A learned potential took the relaxation's first steps, and DFT finished it. No distortion of lower symmetry was looked for, except any that an order of spins or orbitals brings, so the crystal may be unstable against one.", "The hull is built from a list of measured and predicted phases of these elements, in the same method. Most of those were relaxed by a learned potential and then loosely by DFT, which in a few left the potential's cell as it was.", "In our tests the cohesive energies of 22 transition metals missed by 0.4 eV per atom on average, and a compound carries its elements' errors in proportion.", "The states at the Fermi level are averaged over about 0.1 eV.", "A label such as Zr1 counts that element's sites, in the structure's order.", "The formation energy is relative to ω-Zr (lower in r²SCAN than its usual form), antiferromagnetic δ-Mn (lower in r²SCAN than its usual form) and hcp Zn.", "Our list of phases has no other structure of this formula, so none was compared.", "r²SCAN can give a metal moments that are too large, or that the real one lacks, and can choose the wrong order.", "r²SCAN's large moments on Mn made several metals' volumes over 5% too large in our tests."], "caution": "Some of these results are doubtful; see the notes after them.", "structure": {"cell": {"a": 5.182, "c": 8.238}, "sites": [["Zr", "1a", 0, 0, 0], ["Zr", "1a", 0, 0, 0.3636], ["Zr", "1b", "1/3", "2/3", 0.5196], ["Mn", "1c", "2/3", "1/3", 0.4355], ["Mn", "1c", "2/3", "1/3", 0.9368], ["Mn", "3d", 0.4954, 0.5046, 0.1879], ["Mn", "3d", 0.8376, 0.1624, 0.6896], ["Zn", "1b", "1/3", "2/3", 0.8824]], "relaxed_in": "r²SCAN", "before_relaxation": {"source": "a calculated one, made by putting other elements into a structure from the Materials Project or the Crystallography Open Database and relaxing it with the learned potential PET-OMat", "space_group": "P3m1", "cell": {"a": 4.887, "c": 8.02}, "sites": [["Zr", "1a", 0, 0, 0], ["Zr", "1a", 0, 0, 0.3793], ["Zr", "1b", "1/3", "2/3", 0.5189], ["Mn", "1c", "2/3", "1/3", 0.4408], ["Mn", "1c", "2/3", "1/3", 0.9441], ["Mn", "3d", 0.4935, 0.5065, 0.1916], ["Mn", "3d", 0.8372, 0.1628, 0.6984], ["Zn", "1b", "1/3", "2/3", 0.8848]]}}, "values": {"formation_energy_eV_per_atom": -0.092, "energy_above_hull_meV_per_atom": 62, "cohesive_energy_eV_per_atom": 3.79, "band_gap_eV": 0.0, "states_at_fermi_level_per_eV_per_atom": 0.72, "unenhanced_sommerfeld_coefficient_mJ_per_K2_per_mol_of_atoms": 1.69, "density_g_per_cm3": 6.75, "volume_Å3_per_atom": 15.97, "magnetic_order": "antiferromagnetic", "kind_of_order_is_decided_in_this_method": true, "net_moment_μB_per_formula_unit": 0.0, "dimensions_of_bonding": 3, "is_polar": true, "nearest_neighbours_Å": {"Mn–Mn": 2.52, "Mn–Zn": 2.91, "Zr–Mn": 2.94}, "neighbours": {"Zr1": "12 Mn (3 at 2.94, 6 at 3.02 and 3 at 3.04 Å), 1 Zr at 3.00 Å and 3 Zn at 3.15 Å", "Zr2": "12 Mn (6 at 2.97, 3 at 3.05 and 3 at 3.06 Å) and 4 Zr (1 at 3.00 and 3 at 3.26 Å)", "Zr3": "12 Mn (6 at 2.95, 3 at 3.07 and 3 at 3.10 Å), 1 Zn at 2.99 Å and 3 Zr at 3.26 Å", "Mn1": "6 Mn (3 at 2.55 and 3 at 2.60 Å) and 6 Zr (3 at 3.05 and 3 at 3.07 Å) [icosahedron]", "Mn2": "6 Mn (3 at 2.55 and 3 at 2.58 Å), 3 Zn at 3.03 Å and 3 Zr at 3.04 Å [icosahedron]", "Mn3": "6 Mn at 2.52 to 2.66 Å, 1 Zn at 2.91 Å and 5 Zr (2 at 2.97, 2 at 3.02 and 1 at 3.10 Å) [icosahedron]", "Mn4": "6 Mn at 2.53 to 2.66 Å, 4 Zr (1 at 2.94, 2 at 2.95 and 1 at 3.06 Å) and 2 Zn at 3.04 Å [icosahedron]", "Zn": "12 Mn (3 at 2.91, 3 at 3.03 and 6 at 3.04 Å) and 4 Zr (1 at 2.99 and 3 at 3.15 Å)"}, "lowest_mixture_of_other_formulas": [{"formula": "ZrMn2", "space_group": "P6_3/mmc", "share_of_atoms": 0.625, "formation_energy_eV_per_atom": -0.171, "structure_is_from": "the Materials Project"}, {"formula": "Mn", "share_of_atoms": 0.25}, {"formula": "ZrZn2", "space_group": "Fd-3m", "share_of_atoms": 0.125, "formation_energy_eV_per_atom": -0.374, "structure_is_from": "the Materials Project"}], "energy_above_that_mixture_meV_per_atom": 62}, "notes_on_the_results": {"notes": ["A non-collinear magnetic order, of which none was calculated, is likely to be lower.", "In its magnetic order, a distortion strains the crystal by up to 1.1% and shifts atoms by up to 0.09 Å, which is averaged out in the structure that is given."]}, "run_times": {"relaxation_and_ground_state": ["The learned potential PET-OMat, first guess at the structure, which DFT may not use (12 atoms): 8 s on 4 vCPUs (Intel Xeon).", "r²SCAN single point, 2 runs (12 atoms, spin-polarised): 1.9 min (288 k-points, light settings) and 2.4 min (75 k-points) on 4 vCPUs (Intel Xeon Platinum 8488C).", "r²SCAN relaxation, with its SCF unconverged (12 atoms, 288 k-points, spin-polarised, 1 step): 2.2 min on 16 vCPUs (AMD EPYC).", "r²SCAN relaxation (12 atoms, 288 k-points, spin-polarised, 12 steps): 12 min on 16 vCPUs (AMD EPYC).", "r²SCAN relaxation, 2 runs (spin-polarised): 25 s (12 atoms, 240 k-points, 2 steps) and 65 s (24 atoms, 90 k-points, 6 steps) on 16 vCPUs (AMD EPYC).", "r²SCAN relaxation, 2 runs (12 atoms, 240 k-points, spin-polarised, 7 steps): 6 to 7 s each on one H100 GPU.", "r²SCAN single point, 21 runs (spin-polarised, light settings): from 19 s (12 atoms, 288 k-points) to 4.8 min (24 atoms, 144 k-points) on 4 vCPUs, summing to 26 min.", "r²SCAN single point, 27 runs (spin-polarised): from 9 s to 51 s (both of those: 12 atoms, 288 k-points, light settings) on 16 vCPUs, summing to 13 min.", "r²SCAN single point, 4 runs (spin-polarised, light settings): from 4 s to 4 s (both of those: 12 atoms, 288 k-points) on one H100 GPU, summing to 16 s.", "r²SCAN single point with band energies (24 atoms, 216 k-points, bands at 154 k-points, spin-polarised): 9 s on one H100 GPU.", "Together these used 9.5 vCPU-hours and 38 s of an H100."]}}